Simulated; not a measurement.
{"film": "PtSi", "face": "PtSi(011)", "precursor": "Pt(CH3)2(CO)2", "co_reactants": ["SiH2Cl2"], "about": "A calculated cycle of thermal atomic layer deposition (ALD), in growth on one face of the film itself, so it says nothing of nucleation on another material. Its values are calculated, and use a measurement only where they say so. The precursor and the process may never have been tried, and volatility wasn't calculated. * marks an adsorbed species, (g) a gas and (s) a solid. Formulas show which atoms are joined, and no multiple bonds.", "caveat": "In rev-vdW-DF2's tests of this slab with Cl, CO and an adatom, a finer k-mesh than the energies' moved an energy of adsorption by up to 0.02 eV (1.4%), and more held layers by 0.11 eV (9.7%), where the percentages are of those energies' mean size.", "series": ["Thermal ALD on PtSi(011) with SiH2Cl2, in which the metal's precursor changes", "Thermal ALD on PtSi(011) from Pt(CH3)2(CO)2, in which the co-reactant changes", "Thermal ALD from Pt(CH3)2(CO)2 and SiH2Cl2, in which the film or its face changes"], "conditions": "Pt(CH3)2(CO)2 at 10 Pa for 2 s, then SiH2Cl2 at 100 Pa for 10 s, each followed by 5 s in vacuum.", "method": {"slab": "The slab was cut from the crystal at rev-vdW-DF2's lattice (a = 5.657, b = 3.626, c = 5.967 Å), and is 8.2 Å thick, with its lowest 50% of atoms held and Si outermost. In rev-vdW-DF2 it had the lowest surface energy of 37 endings of 9 low-index faces that aren't polar, each in its smallest cell, at chemical potentials midway between those of the film's equilibria with its two neighbouring solids.", "dft": "Plane-wave PAW DFT in our DFT code. Each adsorbed fragment and each step was calculated alone on a slab about 11 to 14 Å wide. Learned potentials proposed poses and paths, and rev-vdW-DF2 gave the structures and the adsorbates' harmonic vibrations. r²SCAN+rVV10, optB88-vdW and RPBE are single points on those. optB88-vdW is close kin to rev-vdW-DF2, so their agreement shows little. RPBE has no dispersion, and can leave a molecule unbound on those structures, which acts as a false barrier to its landing, so its kinetics means little for bulky precursors.", "network": "The steps were listed by rule: the loss of each ligand, the scissions of small fragments, chosen transfers of H and of ligands, and the ways to volatile products. A step outside that list may be faster. A metal complex or silane that any of our cycles doses is taken only in the pose in which it lands, even where a step makes it on the face. Some have a form that is lower by 0.2 to about 2 eV, so such a step can be far too slow. No step here joins C* to C2*, which can matter. ", "rates": "Harmonic transition-state theory, on the adsorbates' own modes less a saddle's lowest, with those under 50 cm⁻¹ raised to that, and ideal gases with their full entropy. There's no tunnelling, and equivalent paths count once. Diffusion and a molecule's landing in its adsorbed state are assumed to have no barrier. An atom joins or leaves a solid, with no barrier, as a bare adatom. On a flat face a lone one usually lies well above the solid, so the last ligand may leave more easily at a real step or island. A metal atom can also do so with one of the face's O, as at a kink, and in a further run with one halogen. Either can give etching, which may or may not be real. Where DFT's layers of a compound film's own elements, or of Al or Zn, gather into islands, atoms also pass straight between those and the solids, which can speed etching as well as growth, though a step's values are a lone adatom's. Other atoms first have to leave theirs.", "simulation": "Our own mean-field rate equations, with 15 sites a nm² and nothing fitted to measurements, ran from the clean face for up to 100 cycles. Residues can go on building up for thousands, so even a growth that isn't marked as still changing may later fall, or stop. By-products never return, one with a metal, Si or B but no C or H leaves no faster than its vapour pressure in that functional allows (where it isn't also a reactant, and the calculated solids and 100 Pa of O2 can make it up; RPBE's is often many powers of ten above the others', and can give false etching), and the face keeps its structure. In a cycle, residues stay on top and block the face, and a solid that their chemical potentials favour is only noted. The precursor was also run by itself, on the steps that all its cycles on this face share, and once more with its metal's carbides, nitrides, oxides and phosphides free to grow and one atomic layer of the film within reach. Any carbon of its own can also become graphite, with no barrier, in a third such run, and in no other. In those three its own O, and its N except on a nitride, are crowded as its other fragments are. No other solid has a surface of its own, so the model can miss the growth of an oxide that ends a real window. The cycles ended sooner only where they repeated exactly, or were very slow to integrate. Any others are marked as still changing if their deposit varied by over 5% plus 0.005 atoms a nm² in the last 30, unless they swing. A swing's mean can depend on the time steps. The metal and each calculated compound of the film's two elements can grow, with no barrier to nucleation or to mixing, though a bare metal atom reaches a compound only through its pure solid, and one atomic layer of the earlier film can react in each cycle, or in the whole of a reactant's run by itself. Many windows rest on that depth. Pt2Si3 is left out, as it's unstable to PtSi and Si at 300 °C in all four functionals. Si or B that nothing takes up stays adsorbed, so its dose limits itself by assumption. Bare foreign adatoms that are under 1e-20 a site name no solid, unless the face also holds islands of them, or bare carbon chains. A gas whose solids weren't calculated is assumed to have another halide's vapour pressure: PtCl2 takes PtI2's. In rev-vdW-DF2 at 300 °C, 37 pairs of one metal's like chlorides, bromides and iodides, of which at least one was under 100 Pa, differed by a mean 0.8 powers of ten (6% of the free energy of vaporisation), and Mo's and Rh's fluorides by up to 4.", "crowding": "A fragment's binding weakens as in DFT's layers of it, or of one with the same two or more atoms other than H, and steeply beyond the densest, which a small cell can make too sharp for a large ligand. Any other, and NH3, is raised by the layer's spreading pressure times its van der Waals footprint, and if it's volatile by at most its binding. Any attraction in DFT's layers is left out, unless single atoms gather into islands. A gas with a calculated vapour pressure counts as volatile above 1e-4 Pa, a sharp switch that can itself start or stop the growth. Only this cycle's own layers lend their curves, so another cycle on this face may crowd the same fragment differently. A molecule that may lie on top of the layer takes almost no room, so one that evaporates slowly can pile up past a layer. A metal complex's saddle is raised as its reactants are, and any other by the mean of its two sides. There are no hydrogen bonds between unlike species, so NH3 and H2O are hindered too much. In 5678 of our rev-vdW-DF2 calculations of a fragment or a saddle in a layer of another, made after this rule was chosen, the mean rise was 0.52 eV, and 0.80 eV by this rule, whose mean error was 0.50 eV (77% of the rises' mean size). 40% of those layers were of O, CO, Cl or F, and 75% on pure metals. A full layer can jam, since a step's products need their whole size in it, which can give a false lack of growth. Growth can be very sensitive to those sizes: making one residue 7% smaller cut one cycle's a hundredfold, and giving fragments that differ only in H their own sizes, in place of one, moved some onsets by over 200 K, in several functionals alike. The model also assumes that H crowds only H, that bare metal atoms crowd only each other, that a co-reactant's own O, N, halogen, Si, B, Al or Zn species crowd only each other (but for O beside a halide or oxide precursor), and that all the rest crowd each other. In DFT's layers those groups do crowd each other. The assumption stands in for a real layer's defects and for reactions on top of it, so the groups' amounts can add up to more than a real face holds. One further run has a single group."}, "checks_against_measurements": ["This model missed our pass mark against published processes (70% of each outcome right, and temperatures within 50 K, better than guessing their median and 75% in order). So did an earlier version, whose cases guided its changes. It ran at its own doses, on flat faces, and is fitted to no case, but wasn't built blind to any. Growth counted, self-limited or not, at any temperature that the paper tried, unless one foreign solid stayed favoured. The figures are rev-vdW-DF2's. Its new cases are too few for a pass. Of 6 processes that grew the metal, it grew it in 3, but all of those are just old cases with one more dose. In 6 that grew an oxide or a nitride, it grew no metal, but nothing else either. For 7 precursors, its temperatures of decomposition were a mean 219 K from the published ones (42% of the absolute temperature; +162 K with its sign), or 120 K (23%; +40 K) if their carbon can become graphite, against 85 K for guessing their median. Many of the published ones are only upper bounds, and one is disputed. On the old cases, which are no test of the changes, it grew the metal in 19 of the 24 that did (RPBE in 4, and rev-vdW-DF2 in 2 if every adsorbate crowds every other), and wrongly in 3 of the 11 that didn't. It was off by 78 K (16%; +58 K) in 18 lowest reported temperatures of growth, against 47 K for guessing, and by 267 K (50%; +255 K) in 8 of decomposition, or 126 K (24%; +37 K) with graphite, against 86 K. Temperatures outside 50 to 650 °C count as those ends, and without graphite 9 of the 15 precursors didn't decompose below 650 °C. Most of the processes that grew the metal burn the ligands of Ru, Rh or Ir, and none confirms the model's growth from a chloride, or of a silicide or an aluminide.", "Against the tabulated enthalpies of 26 whole reactions of 12 precursors (halides, carbonyls and RuO₄), for each molecule of precursor, the mean absolute error was 1.57 eV (47% of the mean size) in rev-vdW-DF2, 1.59 (47%) in r²SCAN+rVV10, 1.94 (57%) in optB88-vdW and 1.76 (52%) in RPBE. Every one was too far uphill in every method, so the methods' spread doesn't show this error. VASP repeated three of them in all but RPBE, and was a further 0.05 to 0.36 eV uphill (2% to 13% of the error). In rev-vdW-DF2, 93 differences between them of over 0.3 eV (5.1 on average) were 15% off, and 95% had the right sign. So rev-vdW-DF2 missed our pass mark (0.5 eV and 15%). For 3 that burn two precursors' ligands, the mean absolute error was 5.53 eV (8.9% of the mean size) in rev-vdW-DF2, 4.46 (7.1%) in r²SCAN+rVV10, 5.67 (9.1%) in optB88-vdW and 4.88 (7.8%) in RPBE. So rev-vdW-DF2 missed our pass mark (the same).", "Against 15 barriers of small molecules on Ru, Rh, Ir and NiAl, derived from measurements (three are those of functionals that match molecular beams, one of them RPBE), the mean absolute error was 0.41 eV (46% of the mean size) in rev-vdW-DF2, 0.50 (55%) in r²SCAN+rVV10, 0.35 (39%) in optB88-vdW and 0.16 (18%) in RPBE. On average rev-vdW-DF2 put the 7 from the gas 0.56 eV (77%) too low, the 5 splittings on the surface 0.29 eV (31%) too low and the 3 recombinations 0.28 eV (22%) too high. In rev-vdW-DF2, 29 differences between them of over 0.2 eV (0.87 on average) were 58% off, and 86% had the right sign. So rev-vdW-DF2 missed our pass mark (0.2 eV and 25%, with differences under 50% off and 85% right in sign). RPBE met it. Trends between faces are barely tested. No measured case had a halogen, a precursor or a large ligand, or was on Mo or a silicide.", "Against 9 binding energies of H, O and small molecules on Ru, Rh and Ir, derived from measurements, the mean absolute error was 0.33 eV (29% of the mean size) in rev-vdW-DF2, 0.49 (43%) in r²SCAN+rVV10, 0.33 (29%) in optB88-vdW and 0.29 (25%) in RPBE. In rev-vdW-DF2, all of them were too strong. RPBE's error is mostly that of NH₃ and two alkanes, which it binds too weakly or not at all. In rev-vdW-DF2, 7 differences between them of over 0.2 eV (0.61 on average) were 25% off, and 100% had the right sign. So rev-vdW-DF2 missed our pass mark (0.2 eV and 25%, with differences under 50% off and 85% right in sign). Trends between faces are barely tested. No measured case had a halogen, a precursor or a large ligand, or was on Mo or a compound."], "this_network": {"fragments": 71, "steps": {"with a saddle": 108, "with no saddle on their lowest proposed path": 3, "with an estimated top": 1, "dropped, since a fragment of theirs falls apart by itself": 2}, "layers": 16}, "how_steps_are_given": "Each functional's list is the reaction energy and the barrier (electronic, in eV), and log10 of the rate constant per second at 200, 300 and 400 °C. All are for the bare face, and count from reactants that lie apart, so crowding changes them. A rate is the constant times each reactant's coverage, and a landing's is for one site at its dose's pressure. The bonds and the prefactor are rev-vdW-DF2's, and the prefactor goes with the electronic barrier at 300 °C. The lists of fastest steps rank only scissions, chosen transfers and desorption, and not additions or most other reverse steps, which may be faster.", "cycle": {"simulation": "rev-vdW-DF2's at 275 °C", "outcome": "unlimited growth, off the film's composition, with solid C favoured", "its last cycle's balance for each Pt atom, to two figures, without traces but with side reactions, which an endless supply of gas can make huge": "Pt(CH3)2(CO)2(g) → 0.98 Pt(s) + 0.21 C2H4(g) + 2 CO(g) + 0.19 H2(g) + 1.5 CH3(g)", "doubt": "For its gases to leave at 275 °C, the model's crowding has to weaken their binding: CH3's by at least 1.0 eV. On a real face they may stay, or react in another way.", "route": "One closed route along that cycle's net flows, for one unit of Pt. Others run beside it, so its net reaction needn't be the balance. On balance this route takes up no SiH2Cl2.", "net": {"reaction": "Pt(CH3)2(CO)2(g) → Pt(s) + 2 CO(g) + 2 CH3(g)", "electronic energy, and free energy at 200, 300 and 400 °C with each gas at 1 bar, in eV": {"rev-vdW-DF2": [4.14, 1.83, 1.42, 1.01], "r²SCAN+rVV10": [3.83, 1.52, 1.11, 0.7], "optB88-vdW": [4.02, 1.71, 1.3, 0.89], "RPBE": [4.05, 1.74, 1.33, 0.92]}, "agreement": "The functionals agree on the sign at 300 °C, where they differ by up to 0.31 eV, or 24% of its mean size.", "by_other_methods": {"about": "Enthalpy at 298 K, partly from measurement. The gases and the solid's free atoms are in each method, in Gaussians, with rev-vdW-DF2's vibrations. The atoms condense by their elements' measured enthalpies of sublimation (CRC Handbook, 2000), and a compound forms from its elements in rev-vdW-DF2. It has no spin–orbit coupling, whose lowering of a heavy atom would put deposition further downhill. No rate or simulation uses it. Against the tabulated enthalpies of 12 reductions of gaseous halides and oxides by H₂, the mean absolute error was 0.46 eV (20% of the mean size) in ωB97M-V, 0.55 (23%) in ωB97M(2) and 0.35 (15%) in CCSD(T). So ωB97M-V missed our pass mark (0.5 eV and 15%). On the 26 reactions by which the slabs' methods were checked, the mean absolute error was 0.72 eV (21% of the mean size) in ωB97M-V, 0.85 (25%) in ωB97M(2) and 0.32 (9.4%) in CCSD(T). On the 3 that burn ligands, the mean absolute error was 1.68 eV (2.7% of the mean size) in ωB97M-V, 1.68 (2.7%) in ωB97M(2) and 0.32 (2.1%) in CCSD(T) (on the 1 that gave a value). No scored case had Rh or Ir.", "enthalpy_at_25_°C_eV": {"CCSD(T)": 3.12, "ωB97M-V": 2.81, "ωB97M(2)": 3.36}}}, "doses": [{"dose": "Pt(CH3)2(CO)2", "sum": "Pt(CH3)2(CO)2(g) → Pt(s) + 2 CO(g) + 2 CH3(g)", "steps": [{"step": "Pt(CH3)2(CO)2(g) → Pt(CH3)2(CO)2*", "rev-vdW-DF2": [-1.35, 0.0, 3.7, 3.6, 3.6], "r²SCAN+rVV10": [-1.64, 0.0, 3.7, 3.6, 3.6], "optB88-vdW": [-1.43, 0.0, 3.7, 3.6, 3.6], "RPBE": [-0.2, 0.0, 0.4, 0.3, 0.2]}, {"step": "Pt(CH3)2(CO)2* → Pt(CH3)(CO)2* + CH3*, with no saddle by assumption", "note": "Many starts of Pt(CH3)2(CO)2* fell apart as they relaxed on the learned potential PET-MAD, so the simulation lets it split and rejoin with no saddle, beside any path that has one. DFT didn't test that.", "reaction_energy_eV": {"rev-vdW-DF2": -1.43, "r²SCAN+rVV10": -1.62, "optB88-vdW": -1.37, "RPBE": -1.56}}, {"step": "Pt(CH3)(CO)2* → Pt(CO)2* + CH3*", "rev-vdW-DF2": [-1.66, 0.11, 11.9, 12.1, 12.2], "r²SCAN+rVV10": [-1.92, 0.06, 12.4, 12.5, 12.5], "optB88-vdW": [-1.59, 0.16, 11.3, 11.6, 11.8], "RPBE": [-1.69, 0.19, 11.1, 11.4, 11.6], "bonds_at_the_saddle": "Pt–C 2.31 Å", "log10_prefactor": 13.1}, {"step": "Pt(CO)2* → Pt(CO)* + CO*", "rev-vdW-DF2": [0.31, 0.62, 5.8, 6.9, 7.7], "r²SCAN+rVV10": [0.28, 0.75, 4.4, 5.8, 6.7], "optB88-vdW": [0.3, 0.6, 6.0, 7.1, 7.9], "RPBE": [0.2, 0.75, 4.4, 5.8, 6.7], "bonds_at_the_saddle": "Pt–C 2.75 Å", "log10_prefactor": 12.4}, {"step": "Pt(CO)* → Pt* + CO*", "rev-vdW-DF2": [1.42, 1.52, -3.3, -0.5, 1.4], "r²SCAN+rVV10": [1.51, 1.63, -4.5, -1.5, 0.6], "optB88-vdW": [1.4, 1.51, -3.3, -0.5, 1.4], "RPBE": [1.72, 1.84, -6.7, -3.4, -1.0], "bonds_at_the_saddle": "Pt–C 2.82 Å", "log10_prefactor": 12.8}, {"step": "CO* → CO(g)", "times": "2", "rev-vdW-DF2": [0.64, 0.64, 9.2, 10.2, 10.9], "r²SCAN+rVV10": [0.78, 0.78, 7.7, 9.0, 9.9], "optB88-vdW": [0.61, 0.61, 9.5, 10.5, 11.1], "RPBE": [0.34, 0.34, 12.4, 12.8, 13.1], "log10_prefactor": 15.9}, {"step": "CH3* → CH3(g)", "times": "2", "rev-vdW-DF2": [3.03, 3.03, -14.7, -9.3, -5.6], "r²SCAN+rVV10": [3.08, 3.08, -15.2, -9.8, -6.0], "optB88-vdW": [2.99, 2.99, -14.3, -9.0, -5.3], "RPBE": [2.65, 2.65, -10.7, -6.0, -2.8], "log10_prefactor": 17.3}, {"step": "Pt* → Pt(s)", "reaction_energy_eV": {"rev-vdW-DF2": -0.51, "r²SCAN+rVV10": -0.51, "optB88-vdW": -0.49, "RPBE": -0.42}}]}]}, "competing_reactions": {"fastest_steps_of_each_reactant_and_ligand": {"Pt(CH3)2(CO)2*": [{"step": "Pt(CH3)2(CO)2* → Pt(CH3)(CO)2* + CH3*, with no saddle by assumption", "values": "as above"}, {"step": "Pt(CH3)2(CO)2* → Pt(CH3)(CO)2* + CH3*", "rev-vdW-DF2": [-1.43, 0.29, 9.1, 9.6, 10.0], "r²SCAN+rVV10": [-1.62, 0.26, 9.5, 9.9, 10.3], "optB88-vdW": [-1.37, 0.35, 8.5, 9.1, 9.6], "RPBE": [-1.56, 0.44, 7.5, 8.3, 8.8], "bonds_at_the_saddle": "Pt–C 2.28 Å", "log10_prefactor": 12.2}, {"step": "Pt(CH3)2(CO)2* → Pt(CH3)2(CO)* + CO*", "rev-vdW-DF2": [0.02, 0.52, 7.6, 8.5, 9.2], "r²SCAN+rVV10": [-0.12, 0.4, 8.8, 9.5, 10.0], "optB88-vdW": [0.14, 0.61, 6.7, 7.8, 8.5], "RPBE": [-0.05, 0.62, 6.5, 7.6, 8.4], "bonds_at_the_saddle": "Pt–C 2.47 Å", "log10_prefactor": 13.1}, {"step": "Pt(CH3)2(CO)2* → Pt(CH3)2(CO)2(g)", "rev-vdW-DF2": [1.35, 1.35, 4.1, 6.4, 8.0], "r²SCAN+rVV10": [1.64, 1.64, 0.9, 3.8, 5.8], "optB88-vdW": [1.43, 1.43, 3.1, 5.6, 7.4], "RPBE": [0.2, 0.2, 13.0, 13.1, 13.1], "log10_prefactor": 18.2}], "SiH2Cl2*": [{"step": "SiH2Cl2* → SiH2Cl2(g)", "rev-vdW-DF2": [0.36, 0.36, 12.4, 12.9, 13.1], "r²SCAN+rVV10": [0.4, 0.4, 11.9, 12.5, 12.8], "optB88-vdW": [0.46, 0.46, 11.3, 12.0, 12.4], "RPBE": [-0.22, 0.0, 13.0, 13.1, 13.1], "log10_prefactor": 16.0}, {"step": "SiH2Cl2* → SiHCl2* + H*", "rev-vdW-DF2": [-1.32, 0.33, 9.2, 9.7, 10.1], "r²SCAN+rVV10": [-1.6, 0.31, 9.5, 9.9, 10.2], "optB88-vdW": [-1.26, 0.4, 8.5, 9.1, 9.5], "RPBE": [-1.31, 0.34, 9.1, 9.6, 10.0], "bonds_at_the_saddle": "Si–H 1.62 Å", "log10_prefactor": 12.6}, {"step": "SiH2Cl2* → SiH2Cl* + Cl*", "rev-vdW-DF2": [-1.33, 0.43, 7.9, 8.7, 9.2], "r²SCAN+rVV10": [-1.58, 0.42, 8.1, 8.8, 9.3], "optB88-vdW": [-1.27, 0.52, 6.9, 7.8, 8.5], "RPBE": [-1.34, 0.67, 5.4, 6.6, 7.4], "bonds_at_the_saddle": "Cl–Si 2.43 Å", "log10_prefactor": 12.4}], "CH3*": [{"step": "CH3* → CH2* + H*", "rev-vdW-DF2": [0.87, 1.88, -6.5, -3.2, -0.9], "r²SCAN+rVV10": [0.83, 2.0, -7.8, -4.3, -1.8], "optB88-vdW": [0.9, 1.95, -7.2, -3.8, -1.4], "RPBE": [1.0, 2.07, -8.6, -4.9, -2.3], "bonds_at_the_saddle": "C–H 1.79 Å", "log10_prefactor": 13.3}, {"step": "CH3* → CH3(g)", "values": "as above"}], "CO*": [{"step": "CO* → CO(g)", "values": "as above"}, {"step": "CO* → C* + O*", "rev-vdW-DF2": [0.87, 2.24, -11.6, -7.5, -4.7], "r²SCAN+rVV10": [0.71, 2.41, -13.4, -9.0, -6.0], "optB88-vdW": [0.82, 2.19, -11.1, -7.1, -4.3], "RPBE": [1.08, 2.52, -14.6, -10.0, -6.7], "bonds_at_the_saddle": "C–O 2.20 Å", "log10_prefactor": 12.2}]}, "the_precursor_alone": {"about": "One dose and purge of the precursor on the clean face at 400 °C, in rev-vdW-DF2's simulation.", "gases_given_off_less_taken_up_per_nm2": {"CO(g)": 21, "Pt(CH3)2(CO)2(g)": -10, "C2H4(g)": 6.4, "H2(g)": 6.2, "CH3(g)": 3.8, "CH4(g)": 0.091, "C2H2(g)": 0.0059}, "left_on_each_nm2": {"CH3*": 4.2, "Pt*": 2.9, "H*": 0.19}, "one_of_its_routes": "Pt(CH3)2(CO)2(g) → Pt* + 2 CO(g) + 2 CH3(g)", "steps": [{"step": "Pt(CH3)2(CO)2(g) → Pt(CH3)2(CO)2*", "values": "as above"}, {"step": "Pt(CH3)2(CO)2* → Pt(CH3)(CO)2* + CH3*, with no saddle by assumption", "values": "as above"}, {"step": "Pt(CH3)(CO)2* → Pt(CO)2* + CH3*", "values": "as above"}, {"step": "Pt(CO)2* → Pt(CO)* + CO*", "values": "as above"}, {"step": "Pt(CO)* → Pt* + CO*", "values": "as above"}, {"step": "CO* → CO(g)", "times": "2", "values": "as above"}, {"step": "CH3* → CH3(g)", "times": "2", "values": "as above"}]}, "by_thermodynamics": {"about": "Each reactant's most favourable overall reaction by itself or with the film, whatever its rate, among the calculated solids and this network's gases, by rev-vdW-DF2's free energy at 300 °C.", "Pt(CH3)2(CO)2": {"reaction": "3 PtSi(s) + Pt(CH3)2(CO)2(g) → 2 Pt2Si(s) + SiO2(s) + 5/2 C(s) + 3/2 CH4(g)", "electronic energy, and free energy at 200, 300 and 400 °C with each gas at 1 bar, in eV": {"rev-vdW-DF2": [-7.84, -7.34, -7.24, -7.14], "r²SCAN+rVV10": [-8.69, -8.19, -8.09, -7.99], "optB88-vdW": [-8.12, -7.62, -7.52, -7.42], "RPBE": [-6.41, -5.91, -5.82, -5.71]}, "agreement": "The functionals agree on the sign at 300 °C, where they differ by up to 2.27 eV, or 32% of its mean size."}, "SiH2Cl2": {"reaction": "SiH2Cl2(g) → 1/2 Si(s) + 1/2 SiCl4(g) + H2(g)", "electronic energy, and free energy at 200, 300 and 400 °C with each gas at 1 bar, in eV": {"rev-vdW-DF2": [-0.11, -0.29, -0.31, -0.35], "r²SCAN+rVV10": [-0.09, -0.27, -0.3, -0.33], "optB88-vdW": [-0.08, -0.26, -0.29, -0.32], "RPBE": [0.05, -0.13, -0.16, -0.19]}, "agreement": "The functionals agree on the sign at 300 °C, where they differ by up to 0.15 eV, or 57% of its mean size."}}, "decomposition_in_the_gas": {"method": "Single points in Gaussian bases in our DFT code, on PBE0-D3(BJ) structures, for the single steps that a search with the learned potential OrbMol-v2 found likeliest. Saddles have transition-state theory's rates, and bonds that break without one a ceiling, from rejoining at every collision. The rates are for 10 Pa of the vapour in 100 Pa of N2, and are forward ones alone, so less is lost where the products rejoin. Surfaces, chains and routes of several steps aren't counted, and can be far faster. Against 5 measured rates of silanes' and aluminium alkyls' eliminations at high pressure, the rates were off by a mean factor of 18.1 in ωB97M-V, 19.8 in PBE0-D3(BJ) and 86.0 in r²SCAN-D4. As free-energy barriers, in ωB97M-V, 8 differences between them of over 0.2 eV (0.68 on average) were 29% off, and 100% had the right sign. So ωB97M-V missed our pass mark (tenfold, with differences under 50% off and 85% right in sign). No transition metal's rate was checked, nor the slowing at low pressure. These rates aren't in the simulation.", "Pt(CH3)2(CO)2": {"fastest_at_400_°C": "Pt(CH3)2(CO)2 → Pt(CH3)2(CO) + CO", "log10 of a ceiling on the calculated channels' forward rate per second at 200, 300 and 400 °C": {"ωB97M-V": [2.3, 4.1, 5.1], "PBE0-D3(BJ)": [1.0, 3.3, 4.6], "r²SCAN-D4": [0.5, 3.0, 4.4], "ωB97M(2)": [1.6, 3.6, 4.8], "CCSD(T)": [2.5, 4.2, 5.2]}}, "SiH2Cl2": {"fastest_at_400_°C": "SiH2Cl2 → SiHCl + HCl", "log10 of the calculated channels' forward rate per second at 200, 300 and 400 °C": {"ωB97M-V": [-18.9, -13.3, -9.4], "PBE0-D3(BJ)": [-17.4, -12.1, -8.4], "r²SCAN-D4": [-18.2, -12.7, -8.9], "ωB97M(2)": [-19.7, -14.0, -10.0], "CCSD(T)": [-19.3, -13.6, -9.7]}}}}, "simulated_growth": {"about": "Simulated every 25 °C. Growth is the metal's atoms a nm² in the last cycle, and counts from 0.15. It's unlimited, as in chemical vapour deposition, if it's over 30 or if a dose of the precursor by itself still deposits over a quarter as much after 200 to 1,900 s of it, on the shared steps, which lack any traps or routes that this cycle's add. That deposit may then still be changing, by tenfold or more. What one reactant deposits otherwise is named at about that share, and etching is a net loss of the metal. Such rates assume an endless supply of gas. Self-limited growth needn't be saturated, since the cycle may clear the residues that stop a reactant by itself. A window is where growth is self-limited, the metal's share of the deposit is within 9 at.% of the film's, the precursor doesn't go on depositing with its residues, and no foreign solid is named. One is named only if it's favoured at the end of every dose (in unlimited growth, of the precursor's), among the elements and the incomplete set of compounds, nearly all binary, that were calculated. The face also has to hold over one atom a nm² of each of its foreign elements, even if only in whole ligands, so a solid may be favoured within a window too. Of several, the one that gains most for each of its atoms is named, though another may be more stable. All four functionals put every checked deposition from a halide, a carbonyl or RuO4 too far uphill, by about half of its enthalpy's mean size, so a lack of growth, or etching, may be false even where they agree.", "doubt": "Any metal from the precursor by itself grows at this compound face's rates, though it would soon cover the face, so such growth may be false. The precursor's carbon has no sink in the model's main runs, so any that stays shuts the face, and limits the growth by assumption. A lack of deposition by the precursor alone, or a window's upper end, is therefore no sign that it's stable. In the other limit, if its carbon can also become graphite with no barrier, which may be too easy, the precursor alone first goes on depositing at 275 °C in rev-vdW-DF2. Only bare C atoms and chains become graphite, so any other fragments can jam the face, and delay that by over 100 K. Near or below the simulated amounts of Pt*, DFT's layers rebuild the face or react, so their saturation is unsure, and a real face may go on reacting.", "rev-vdW-DF2": {"outcomes": {"50 to 175 °C": "no growth of PtSi", "200 to 250 °C": "no growth of PtSi, with solid C favoured", "275 to 650 °C": "unlimited growth, off the film's composition, with solid C favoured"}, "°C": [100, 150, 200, 250, 300, 350, 400], "Pt in a cycle": [0, 0, 0.012, 0, 0.98, 3.0, 12], "Si in a cycle": [0, 0, 0.012, 0, 0.0065, 0.025, 0.096], "Pt from the precursor alone, with no sink for its carbon": [0, 0, 0.006, 0.072, 0.95, 2.9, 11], "Pt from the precursor alone, if its residues can form solids, and its carbon graphite, with no barrier": [0, 0, 0.006, 0.072, 0.95, 2.9, 11], "still_changing_in_the_last_cycle": "250 °C", "C left in broken ligands by its first dose": [0, 0, 0, 0, 0, 0, 0], "at_250_°C_where_the_cycles_give_no_growth": {"left_on_each_nm2": {"Cl*": 5.1, "CH3*": 4.9, "Pt*": 1.1, "H*": 1.0}, "most_limiting_step": "None was confirmed. Making Cl* + H* → HCl* ten times faster both ways raises the growth a few cycles later from 0.0016 to 0.0053, the most of 26 tried that pile up no residue, but that gain fades. Over the last 20 of 200 more cycles the mean growth is 0.08 with that haste, and 0.08 without. No other step was followed so long."}}, "r²SCAN+rVV10": {"outcomes": {"50 to 200 °C": "no growth of PtSi", "225 °C": "no growth of PtSi, with solid SiO2 favoured", "250 °C": "no growth of PtSi, with solid C favoured", "275 to 650 °C": "unlimited growth, off the film's composition, with solid C favoured"}, "°C": [100, 150, 200, 250, 300, 350, 400], "Pt in a cycle": [0, 0, 0, 0, 2.5, 5.8, 14], "Si in a cycle": [0, 0, 0, 0, 0, 0, 0.019], "Pt from the precursor alone, with no sink for its carbon": [0, 0, 0, 0, 1.1, 5.6, 14], "Pt from the precursor alone, if its residues can form solids, and its carbon graphite, with no barrier": [0, 0, 0, 0, 1.1, 5.6, 14], "C left in broken ligands by its first dose": [0, 0, 0, 0, 0, 0, 0], "at_250_°C_where_the_cycles_give_no_growth": {"left_on_each_nm2": {"Pt(CO)*": 5.3, "Pt*": 5.2, "Cl*": 5.1, "H*": 4.5}}}, "optB88-vdW": {"outcomes": {"50 to 200 °C": "no growth of PtSi", "225 to 250 °C": "no growth of PtSi, with solid C favoured", "275 to 650 °C": "unlimited growth, off the film's composition, with solid C favoured"}, "°C": [100, 150, 200, 250, 300, 350, 400], "Pt in a cycle": [0, 0, 0.013, 0, 1.4, 3.9, 12], "Si in a cycle": [0, 0, 0.013, 0, 0, 0.016, 0.062], "Pt from the precursor alone, with no sink for its carbon": [0, 0, 0.007, 0.11, 1.3, 3.9, 11], "Pt from the precursor alone, if its residues can form solids, and its carbon graphite, with no barrier": [0, 0, 0.007, 0.11, 1.3, 3.9, 11], "earlier_cycles_that_did_grow_where_the_last_doesn't,_if_ten_or_more": {"250 °C": 10}, "C left in broken ligands by its first dose": [0, 0, 0, 0, 0, 0, 0], "at_250_°C_where_the_cycles_give_no_growth": {"left_on_each_nm2": {"Cl*": 5.1, "Pt*": 4.8, "CH3*": 4.8, "H*": 0.95}, "most_limiting_step": "None was confirmed. Making Cl* + H* → HCl* ten times faster both ways raises the growth a few cycles later from 0.00064 to 0.0022, the most of 26 tried that pile up no residue, but that gain fades. Over the last 20 of 200 more cycles the mean growth is 0.12 with that haste, and 0.12 without. No other step was followed so long."}}, "RPBE": {"outcomes": {"50 to 175 °C": "no growth of PtSi", "200 to 300 °C": "no growth of PtSi, with solid C favoured", "325 to 475 °C": "unlimited growth, off the film's composition, with solid C favoured", "500 to 650 °C": "unlimited growth, off the film's composition"}, "°C": [100, 150, 200, 250, 300, 350, 400], "Pt in a cycle": [0, 0, 0, 0, 0.058, 0.7, 1.9], "Si in a cycle": [0, 0, 0, 0, 0.014, 0, 0], "Pt from the precursor alone, with no sink for its carbon": [0, 0, 0, 0, 0.019, 0.33, 1.4], "Pt from the precursor alone, if its residues can form solids, and its carbon graphite, with no barrier": [0, 0, 0, 0, 0.019, 0.33, 1.4], "still_changing_in_the_last_cycle": "325 °C", "C left in broken ligands by its first dose": [0, 0, 0, 0, 0, 0, 0], "at_300_°C_where_the_cycles_give_no_growth": {"left_on_each_nm2": {"Pt(CO)*": 6.0, "Cl*": 4.6, "H*": 0.29}}}, "rev-vdW-DF2, if every adsorbate crowds every other": {"50 to 200 °C": "no growth of PtSi", "225 to 250 °C": "no growth of PtSi, with solid C favoured", "275 to 300 °C": "unlimited growth, off the film's composition, with solid C favoured", "325 to 350 °C": "unlimited growth, off the film's composition", "375 °C": "unlimited growth, off the film's composition, with solid C favoured", "400 to 475 °C": "unlimited growth, off the film's composition", "500 to 650 °C": "unlimited growth, off the film's composition, with solid C favoured"}, "rev-vdW-DF2, if a metal atom can join or leave the film with one halogen, as at a kink": {"50 to 175 °C": "no growth of PtSi", "200 to 250 °C": "no growth of PtSi, with solid C favoured", "275 to 650 °C": "unlimited growth, off the film's composition, with solid C favoured"}}, "one_simulated_cycle": {"about": "Cycle 100 of rev-vdW-DF2's simulation at 275 °C, on each nm². Only the largest amounts are given.", "doses": [{"dose": "Pt(CH3)2(CO)2", "gases_given_off_less_taken_up": {"CH3(g)": 0.47, "CO(g)": 0.45, "Pt(CH3)2(CO)2(g)": -0.31, "C2H4(g)": 0.065, "H2(g)": 0.02, "CH4(g)": 0.0059}, "left_after_its_purge": {"Pt*": 13, "Cl*": 5.1, "CH3*": 4.8, "H*": 0.87, "Pt(CO)*": 0.25}, "change_in_solids": {"Pt(s)": 0.15}}, {"dose": "SiH2Cl2", "gases_given_off_less_taken_up": {"CO(g)": 0.16, "H2(g)": 0.039, "CH4(g)": 0.0063}, "left_after_its_purge": {"Pt*": 13, "Cl*": 5.1, "CH3*": 4.8, "H*": 0.79, "Pt(CO)*": 0.085}, "change_in_solids": {"Pt(s)": 0.16}}]}, "simulated_window_up_to_400_°C": {"rev-vdW-DF2": "none", "r²SCAN+rVV10": "none", "optB88-vdW": "none", "RPBE": "none", "agreement": "No functional has one.", "rev-vdW-DF2, if every adsorbate crowds every other": "none", "rev-vdW-DF2, if a metal atom can join or leave the film with one halogen, as at a kink": "none"}}